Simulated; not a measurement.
{"formula": "Li2ZrN2", "space_group": "P-3m1", "property": "relaxed structure and formation energy", "method": {"name": "r²SCAN", "program": "dft", "known_error": "On compounds other than oxides and halides in our tests, it missed measured formation enthalpies by 0.06 eV per atom and volumes by 1.6% on average. Its competing phases and elements may have used any of our builds. Put on one zero, their energies agreed within 0.13 meV per atom in nine of ten, but about one magnetic run in fifty ended in another state."}, "notes": ["A learned potential took the relaxation's first steps, and DFT finished it. No distortion of lower symmetry was looked for, except any that an order of spins or orbitals brings, so the crystal may be unstable against one.", "The hull is built from a list of measured and predicted phases of these elements, in the same method. Most of those were relaxed by a learned potential and then loosely by DFT, which in a few left the potential's cell as it was.", "In our tests the cohesive energies of 22 transition metals missed by 0.4 eV per atom on average, and a compound carries its elements' errors in proportion.", "The formation energy is relative to bcc Li, ω-Zr (lower in r²SCAN than its usual form) and N₂ molecules.", "Our list of phases has no other structure of this formula, so none was compared.", "The gap in r²SCAN is typically 20 to 30% too narrow, by our tests."], "values": {"formation_energy_eV_per_atom": -1.313, "energy_above_hull_meV_per_atom": 0, "cohesive_energy_eV_per_atom": 5.0, "band_gap_eV": 2.12, "gap_is_direct": false, "least_direct_gap_eV": 2.8, "density_g_per_cm3": 4.37, "volume_Å3_per_atom": 10.11, "magnetic_order": "none", "dimensions_of_bonding": 3, "is_polar": false, "nearest_neighbours_Å": {"Li–N": 2.09, "Zr–N": 2.25}, "neighbours": {"Li": "4 N (3 at 2.09 and 1 at 2.13 Å) [LiN₄ tetrahedron, angles 104 to 115°]", "Zr": "6 N at 2.25 Å, 6 Li at 2.82 Å and 6 Zr at 3.28 Å [ZrN₆ octahedron, angles 86 to 94°]", "N": "4 Li (3 at 2.09 and 1 at 2.13 Å) and 3 Zr at 2.25 Å"}, "shortest_distances_of_other_pairs_Å": {"Li–Li": 2.27}, "lowest_mixture_of_other_formulas": [{"formula": "LiZr2N3", "space_group": "Immm", "share_of_atoms": 0.6, "formation_energy_eV_per_atom": -1.701, "structure_is_by_analogy": true}, {"formula": "Li3N", "space_group": "P6/mmm", "share_of_atoms": 0.4, "formation_energy_eV_per_atom": -0.446, "structure_is_from": "the Materials Project"}], "energy_above_that_mixture_meV_per_atom": -114}, "structure": {"cell": {"a": 3.279, "c": 5.428}, "sites": [["Li", "2d", "1/3", "2/3", 0.3842], ["Zr", "1a", 0, 0, 0], ["N", "2d", "1/3", "2/3", 0.777]], "relaxed_in": "r²SCAN", "before_relaxation": {"source": "a calculated one from the Materials Project", "space_group": "P-3m1", "cell": {"a": 3.278, "c": 5.434}, "sites": [["Li", "2d", "1/3", "2/3", 0.3836], ["Zr", "1a", 0, 0, 0], ["N", "2d", "1/3", "2/3", 0.7769]]}}, "notes_on_the_results": {"notes": ["Through its 4 N, Li shares edges with 3 Li and 3 Zr, and corners with 6 Li (Li–N–Li 104°) and 6 Zr. Through its 6 N, Zr shares edges with 6 Li and 6 Zr, and corners with 12 Li.", "The relaxed crystal is itself among the listed phases, one from the Materials Project, and the Materials Project or the COD lists a sample in its space group.", "No moments survive from a start with parallel spins.", "The band gap is indirect, from Γ to L. The least direct gap lies at L."]}, "run_times": {"relaxation_and_ground_state": ["r²SCAN single point, 2 runs (5 atoms): 6 s (240 k-points, spin-polarised) and 6 s (847 k-points) on 4 vCPUs (AMD EPYC).", "r²SCAN relaxation (5 atoms, 240 k-points, 5 steps): 6 s on 4 vCPUs (AMD EPYC).", "r²SCAN single point with band energies, 3 runs (5 atoms, 240 k-points): from 4 s (bands at 27 k-points) to 6 s (bands at 174 k-points) on 4 vCPUs, summing to 15 s.", "Together these used 2.2 vCPU-minutes."]}}